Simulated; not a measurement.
{"formula": "ZnS", "space_group": "F-43m", "property": "thermal expansion", "method": {"name": "the quasi-harmonic approximation to first order (Grüneisen's relation), by finite displacements in r²SCAN", "program": "The DFT code for the forces and stresses, with our own scripts for the phonons and their sums", "known_error": "In our test of r²SCAN on 31 insulators without moments, mostly simple and all bonded in three dimensions, the mean coefficient near 300 K was typically 9% from the measured one, and nine in ten were within 20%."}, "notes": ["The phonons are frozen waves at 6 special wavevectors, in supercells of up to 12 atoms, with the crystal pulled and pushed by up to 0.8%.", "The modes and the stiffness are kept as at 0 K, so above 300 K a real crystal's coefficient usually rises further than these do.", "The full quasi-harmonic approximation, which lets the crystal soften as it swells, tends to overshoot in insulators. Here it takes each frequency as a straight line in the strain, which raised its value by 1 to 8% in our test on seven cubic crystals.", "Left out are defects, melting and other changes of phase, and any anharmonicity beyond the modes' shift with strain.", "A mean coefficient is over the directions, and at one temperature unless a range is named. The bulk moduli are Reuss's bound. Those at 0 and 300 K are the static lattice's at those temperatures' volumes, so they have only the softening that comes from swelling. The modes are grouped by frequency, and their Grüneisen parameters are weighted by heat capacity. Those, the thermal pressures and any compliances are at the volume of 0 K with zero-point motion, and the mean coefficient is the thermal pressure over three times the modulus there.", "The remaining notes are on the crystal's structure and ground state.", "The gap in r²SCAN is typically 20 to 30% too narrow, by our tests."], "structure": {"cell": {"a": 5.39}, "sites": [["Zn", "4a", 0, 0, 0], ["S", "4c", 0.25, 0.25, 0.25]], "relaxed_in": "r²SCAN", "starting_structure": "a measured one from the Crystallography Open Database"}, "values": {"mean_linear_expansion_at_300_K_1e-6_per_K": 7.1, "mean_linear_expansion_by_temperature_1e-6_per_K": {"100 K": 2.3, "200 K": 5.9, "300 K": 7.1, "400 K": 7.6, "500 K": 7.9, "700 K": 8.1, "1000 K": 8.2, "1300 K": 8.3}, "mean_linear_expansion_from_300_to_1000_K_1e-6_per_K": 8.0, "fully_quasi_harmonic_expansion_at_300_K_1e-6_per_K": 7.3, "mean_gruneisen_parameter_at_300_K": 0.87, "mean_frequency_by_third_of_the_modes_cm-1": {"lowest": 89, "middle": 231, "highest": 319}, "gruneisen_parameter_by_third_of_the_modes": {"lowest": -0.1, "middle": 1.4, "highest": 1.5}, "part_of_mean_expansion_by_third_of_the_modes_1e-6_per_K": {"lowest": -0.4, "middle": 3.8, "highest": 3.7}, "thermal_pressure_at_300_K_MPa_per_K": 1.6, "zero_point_swelling_percent_of_volume": 0.53, "volume_at_300_K_Å3_per_atom": 19.74, "density_at_300_K_g_per_cm3": 4.1, "static_bulk_modulus_GPa": 79, "bulk_modulus_at_0_K_GPa": 77, "bulk_modulus_at_300_K_GPa": 76, "heat_capacity_at_constant_pressure_at_300_K_J_per_K_mol_atoms": 22.6, "specific_heat_at_300_K_J_per_g_K": 0.465}, "measured": ["The measured bulk modulus is 76.9 GPa (quoted by Cardona et al., arXiv:0911.5022, 2009).", "The measured heat capacity is 22.88 J/(K·mol of atoms), at 298 K (assessed by Robie and Hemingway, U.S. Geological Survey Bulletin 2131, 1995).", "The measured linear thermal expansion is 6.71 × 10⁻⁶/K, at 300 K (quoted by Adachi, Properties of Semiconductor Alloys, 2009).", "Measured: Grüneisen parameter -0.14 (zincblende, low-temperature limit, from thermal expansion).", "Measured: bulk modulus 75.2 GPa (sphalerite).", "Measured: bulk modulus 77.6 GPa (zincblende).", "Measured: bulk modulus 77.1 GPa (sphalerite, 298 K, adiabatic, from single-crystal constants).", "Measured: density 4.09 g/cm³ (α, cubic, 293 K).", "Measured: density 4.1 g/cm³ (β (cubic), theoretical density).", "Measured: heat capacity 11 cal/(mol K) (sphalerite, 298 K).", "Measured: heat capacity 46 J/(mol K), or 23 J/(K·mol of atoms) (298.15 K, evaluated table of thermochemical data).", "Measured: heat capacity 46 J/(mol K) (sphalerite).", "Measured: linear thermal expansion coefficient 6.7 10⁻⁶/K (cubic).", "Measured: linear thermal expansion coefficient 6.3 10⁻⁶/K (cubic, polycrystal, CVD, hot isostatically pressed, multispectral grade).", "Measured: linear thermal expansion coefficient 6.8 10⁻⁶/K (cubic, 300 K).", "Measured: volume 19.84 Å³/atom (diffraction).", "Measured: volume 19.78 Å³/atom (diffraction).", "Measured: volume 19.09 Å³/atom (diffraction)."], "ground_state": {"method": "r²SCAN", "program": "dft", "energy_above_hull_meV_per_atom": 0, "magnetic_order": "none"}, "notes_on_the_results": {"notes": ["As a check, a set that samples the zone more coarsely (5 special wavevectors, in supercells of up to 8 atoms) gives a mean coefficient of 7.2 × 10⁻⁶/K and a mean Grüneisen parameter of 0.88. Both sets were chosen by the learned potentials PET-OMAD and PET-MAD, which give 6.5 and 7.4 × 10⁻⁶/K for the mean coefficient, on structures that the potentials relaxed and DFT didn't.", "In the coarser set of wavevectors, the Grüneisen parameters of the groups of modes differ by up to 0.06, and their mean frequencies by up to 3%.", "Modes with a negative Grüneisen parameter cancel 9% of what the rest adds to the mean coefficient. In the coarser set that share is 10%.", "In DFT the crystal passes our test of stability at the wavevectors that give these numbers, near the volume that zero-point motion gives it. It is stable throughout the zone in the learned potentials PET-OMAD, PET-MAD and PET-OMat, on structures that the potentials relaxed and DFT didn't.", "A separate calculation of its harmonic spectrum, by frozen waves, found no imaginary mode at its own wavevectors."]}, "run_times": {"this_property": ["The learned potential PET-OMAD, relaxation, and quasi-harmonic phonons in supercells (2-atom unit cell): 19 s on 4 vCPUs (AMD EPYC).", "The learned potential PET-MAD, relaxation, and quasi-harmonic phonons in supercells (2-atom unit cell): 29 s on 4 vCPUs (AMD EPYC).", "The learned potential PET-OMat, relaxation, and quasi-harmonic phonons in supercells (2-atom unit cell): 19 s on 4 vCPUs (AMD EPYC).", "r²SCAN single point, 64 runs: from 2 s (2 atoms, 8×8×8 k-mesh) to 2.0 min (12 atoms, 70 k-points) on 4 vCPUs (Intel Xeon), summing to 59 min.", "Together these used 4.0 vCPU-hours."]}}